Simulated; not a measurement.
{"formula": "Na3AuTe2", "space_group": "R-3c", "property": "orbital make-up of the electronic states", "method": {"name": "r²SCAN+rVV10, with Löwdin's projections of the states", "program": "our DFT code", "known_error": "In our tests on 61 crystals, our DFT code and VASP agreed within 0.05 eV on a centre and 1 point on a share nine times in ten, but another choice of orbitals often changes a share by 10 to 60% of itself, and typically moves a centre by 0.1 eV, or by 0.3 for an early metal's d and 0.7 for a metal's p."}, "notes": ["Our DFT code projects the states on free atoms' orbitals, made orthogonal by Löwdin's method, and our own script averages over energy, so counts and shares are approximate.", "A shell's centre is the mean energy of the middle 80% of its filled states, over all its element's atoms, and its marks are the means around their 10% and 90% points. Its count includes its share of the bonds, so a formally empty shell has one too.", "Energies are from the valence-band top, and states are counted down to −12 eV, or −17 for Te 5s and Te 5p. A shell may have gaps between its marks, so its centre is a mean and needn't be a level. Weight in a distant band can pull a mark far out, and the centre too.", "The shares of the highest filled and the lowest empty state are means over any states that are degenerate with them. Those within 0.3 eV can differ, since a flatter band nearby can outweigh that state.", "These states are calculated without spin–orbit coupling, which would split Au 5d and Te 5p.", "The remaining notes are on the crystal's structure and ground state.", "The gap in r²SCAN+rVV10 is typically 20 to 30% too narrow, by our tests.", "With spin–orbit coupling a gap in r²SCAN+rVV10 is usually too narrow, so it needn't be nearer the real one than the gap without."], "caution": "Some of these results are doubtful; see the notes after them.", "values": {"filled_shells": {"Au 5d": {"electrons_per_atom": 9.8, "centre_eV": -3.33, "lower_mark_eV": -4.2, "upper_mark_eV": -2.3}, "Te 5s": {"electrons_per_atom": 1.8, "centre_eV": -10.19, "lower_mark_eV": -10.5, "upper_mark_eV": -8.2}, "Te 5p": {"electrons_per_atom": 5.0, "centre_eV": -1.38, "lower_mark_eV": -3.7, "upper_mark_eV": -0.4}}, "shares_within_0.3_eV_of_the_valence_band_top_percent": {"Te 5p": 87, "Au 5d": 10, "the rest": 3}, "shares_within_0.3_eV_of_the_conduction_band_bottom_percent": {"Te 5p": 19, "Te 5s": 16, "Au 5d": 6, "the rest": 58}, "shares_of_the_highest_filled_state_percent": {"Te 5p": 89, "Au 5d": 10, "the rest": 1}, "shares_of_the_lowest_empty_state_percent": {"Te 5s": 23, "Te 5p": 20, "Au 5d": 9, "the rest": 48}}, "structure": {"cell": {"a": 8.323, "c": 18.252}, "sites": [["Na", "18e", 0.3, 0, 0.25], ["Au", "6b", 0, 0, 0], ["Te", "12c", 0, 0, 0.1421]], "relaxed_in": "r²SCAN+rVV10", "starting_structure": "a calculated one from the Open Quantum Materials Database"}, "ground_state": {"method": "r²SCAN+rVV10", "program": "our DFT code", "energy_above_hull_meV_per_atom": 0, "magnetic_order": "none"}, "notes_on_the_results": {"notes": ["The rest of the states lies in shells that aren't named, such as most elements' outer s, or in no orbital, as between the atoms. At the conduction-band bottom it is so large that the named shells are a poor description. Most metals' empty p shells aren't projected on, so their neighbours' counts and shares take in part of that weight."]}, "run_times": {"this_property": ["Our DFT code, r²SCAN+rVV10 single point with density of states (12 atoms, 4×4×4 k-mesh, 9×9×9 k-mesh for the density of states): 21 s on 16 vCPUs (AMD EPYC)."]}}